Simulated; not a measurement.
{"material": "amorphous SiO₂/largely crystalline HfO₂ with an oxide layer of 75% Ge and 25% Pr", "family": "dipole layers between amorphous silica and largely crystalline hafnia", "design": {"dopant": "Ge", "codopant": "Pr", "share": 25}, "added_cations_1e14_per_cm2": {"Ge": 5.44, "Pr": 1.81}, "method": "Learned potentials made this structure. NEP89 quenched the two films, and PET-MAD relaxed them, and then, with every mass set to 25 u, melted the middle of the stack at 5000 K, held it at 3200 K for 4.5 ps, cooled it to 1400 K in 9 ps and then to 100 K, and relaxed it. r²SCAN in our DFT code at 500 eV (PAW, Γ point, dipole correction) then relaxed it for up to 12 steps, towards 0.12 eV/Å. Atoms tagged 0 stayed where the potentials put them, and those tagged 2 moved as one body. The undoped stacks' and crystalline oxides' values were calculated beforehand in our DFT code, with the same PAW files. A threshold shift is the vacuum step of a blank, which is the same stack with a layer of HfO₂, less this stack's. The learned potential is poor for open 4f shells, so it melted La in place of Pr, and only the DFT relaxation tells the two apart. There Pr is trivalent, with its 4f electrons held in the core, so their levels are left out of the gap.", "check_against_measurements": "This method missed its check: for six elements, differences between mean shifts were 0.32 V off, where 0.25 was allowed and predicting no change gives 0.44. That supports a large change's direction, and not its size. The other quantities are unchecked. No measured shift was compared for Ge. No measured shift was compared for Pr.", "limits": "There is no silicon channel, gate metal or fixed charge, and the layer was put at the interface by hand. The potentials have no explicit long-range electrostatics. PET-MAD's energies favour large dipoles more than r²SCAN's do, so it probably exaggerates differences between layers. The slab's free faces can set its gap. The melt's height is fixed by an assumed volume for each oxide, which the added thickness mostly repeats.", "note": "This is one small glass. Its step scatters from glass to glass by 0.6 to 1.2 V, depending on the layer, so only the mean of many is a prediction. A state's shares are as our DFT code divides it among the atoms, and another division would give other shares.", "caution": "Some of these results are doubtful; see the notes after them.", "zero_of_the_shifts": "The blank only adds HfO₂ to HfO₂, which should shift nothing, yet its vacuum step lies 0.26 ± 0.05 V from that of the stack with no layer, for an unknown cause. So the zero of these shifts is unsure by about that much, and those from the blank were mostly more negative than the measured ones. This layer's mean shift is negative from the blank and positive from the stack with no layer, so the calculation doesn't show which way it moves a threshold.", "threshold_shift_of_all_cells_V": {"mean": -0.194, "standard_error": 0.071, "cells": 126, "mean_from_the_stack_with_no_layer": 0.079}, "r2SCAN": {"vacuum_step_hafnia_less_silica_eV": -2.65, "slab_gap_eV": 3.678, "highest_filled_state_shares": {"Si": 0.01, "O": 0.94, "Hf": 0.02, "Ge": 0.01, "Pr": 0.01}, "lowest_empty_state_shares": {"Si": 0.0, "O": 0.4, "Hf": 0.6, "Ge": 0.0, "Pr": 0.0}, "threshold_shift_V": 0.628, "largest_force_left_eV_per_angstrom": 0.088, "dopants": {"Ge": {"effective_coordination_number": 4.27, "oxygen_bond_angstrom": 1.778, "share_of_its_oxygens_on_Si": 0.27, "share_of_its_oxygens_on_Hf": 0.5}, "Pr": {"effective_coordination_number": 5.79, "oxygen_bond_angstrom": 2.421, "share_of_its_oxygens_on_Si": 0.0, "share_of_its_oxygens_on_Hf": 0.92}}, "Si_O_Si_bridges": 44, "oxygens_on_one_Si": 8, "O_O_bonds": 0}, "structure_from_the_learned_potentials": {"cell_angstrom": [10.5, 10.5, 29.0], "elements": "Si O Si O Si O Si Si O O O Si O Si O O O Si O O O O Si O Si O O O O Si O O O O O O Si Si Si Si Si O O O O O Si O O O O O O O O O Si O O O Si Si O O O Si O Si O O Si Si O O Hf Hf O O Hf O Hf O O O O Hf Hf O Hf O Hf O O Hf O O O O O Hf O Hf O O O O Hf O O O O Hf O O Hf O O Hf Hf O O Hf O Hf Hf O Hf O O O Hf O O O Hf O O O O O O Hf Hf O O O O Ge O O O O Pr O O O Ge O O Ge Ge O O Pr Ge Ge O", "tags": "01010000111111011111110110011001001011101000011110000010000101001101001012122112212112211222111221112121111122121111221112221212122122122212122211111111111111111111111", "positions_angstrom": [[3.743, 9.258, 7.126], [4.85, 4.269, 10.352], [0.996, 9.025, 6.284], [4.112, 1.64, 10.574], [5.669, 6.847, 7.292], [3.729, 0.395, 7.339], [1.188, 6.043, 5.965], [9.689, 3.949, 5.733], [8.381, 9.018, 12.596], [3.751, 9.873, 11.725], [8.963, 3.847, 12.729], [8.732, 1.224, 9.229], [1.287, 8.131, 10.262], [1.476, 4.436, 10.687], [6.398, 7.084, 8.717], [8.216, 6.357, 13.226], [3.468, 3.506, 12.638], [8.809, 4.98, 13.902], [0.155, 4.663, 9.813], [8.978, 10.47, 10.281], [5.51, 5.348, 12.628], [0.991, 3.612, 11.984], [3.985, 4.706, 6.086], [8.512, 1.227, 12.526], [2.047, 2.732, 12.835], [5.349, 4.508, 5.16], [6.988, 3.467, 6.994], [8.782, 2.512, 10.256], [9.258, 2.705, 18.189], [10.188, 5.199, 8.399], [9.614, 4.097, 7.361], [0.14, 10.016, 12.428], [8.946, 6.193, 8.684], [3.477, 3.138, 6.325], [2.054, 5.855, 11.215], [4.702, 2.614, 8.406], [6.07, 4.489, 11.351], [8.773, 7.482, 12.189], [4.021, 3.038, 9.787], [4.295, 1.884, 7.022], [8.282, 2.688, 11.817], [2.595, 9.152, 5.976], [4.532, 5.652, 7.336], [8.241, 4.316, 5.028], [0.747, 9.041, 7.895], [2.488, 3.579, 9.744], [1.407, 7.293, 11.618], [8.106, 7.514, 10.72], [10.368, 7.124, 12.113], [8.18, 1.117, 5.99], [0.695, 7.567, 5.618], [9.844, 1.242, 7.999], [0.072, 10.287, 5.796], [0.232, 5.026, 5.147], [2.04, 0.086, 9.769], [2.716, 5.594, 5.561], [6.854, 4.629, 5.843], [5.634, 1.477, 6.209], [7.288, 1.22, 8.401], [6.699, 3.065, 11.822], [9.772, 1.103, 6.348], [9.115, 10.32, 11.928], [5.046, 8.304, 6.789], [3.22, 8.6, 8.519], [7.207, 5.195, 10.458], [7.643, 6.487, 9.586], [6.85, 6.189, 6.352], [1.799, 9.11, 9.129], [0.929, 5.877, 7.576], [10.278, 2.436, 5.549], [2.984, 0.588, 10.992], [7.044, 1.832, 6.904], [3.829, 1.059, 16.55], [3.049, 3.068, 21.959], [5.358, 1.556, 18.174], [1.8, 6.56, 23.546], [5.903, 4.815, 23.969], [4.111, 3.329, 18.162], [2.934, 10.093, 19.82], [0.654, 4.811, 23.972], [1.801, 3.063, 23.545], [4.244, 1.494, 20.193], [8.298, 3.062, 21.96], [9.539, 10.261, 14.96], [1.727, 1.25, 20.184], [9.712, 8.31, 22.441], [7.05, 3.063, 23.546], [2.05, 10.149, 14.384], [2.85, 3.066, 19.848], [0.656, 8.311, 23.966], [4.463, 8.315, 22.441], [5.577, 10.064, 22.156], [4.194, 4.758, 20.331], [2.758, 6.454, 19.925], [9.012, 4.81, 20.146], [0.656, 1.313, 23.968], [8.297, 6.566, 21.959], [9.468, 1.279, 20.333], [0.505, 7.942, 14.748], [5.206, 8.066, 18.523], [3.096, 4.816, 23.918], [8.143, 6.719, 19.816], [0.326, 6.559, 22.156], [1.572, 2.811, 18.298], [7.043, 8.578, 19.295], [1.626, 8.115, 19.847], [8.226, 10.065, 19.835], [5.984, 5.296, 17.061], [0.328, 3.063, 22.155], [3.047, 10.062, 21.958], [9.437, 10.08, 18.197], [9.713, 4.811, 22.442], [1.59, 4.872, 19.83], [6.364, 3.543, 19.219], [0.358, 1.204, 18.627], [7.763, 4.336, 14.998], [8.347, 1.316, 23.917], [1.799, 10.061, 23.543], [1.357, 6.223, 15.283], [1.547, 10.037, 18.282], [4.154, 8.23, 20.296], [9.713, 1.313, 22.442], [5.905, 1.313, 23.971], [7.049, 6.564, 23.544], [8.117, 2.931, 19.814], [3.098, 8.313, 23.916], [0.276, 8.338, 18.385], [3.097, 1.315, 23.911], [9.471, 8.363, 20.308], [8.344, 4.814, 23.914], [4.463, 4.814, 22.442], [9.304, 6.831, 18.239], [8.348, 8.314, 23.918], [8.297, 10.064, 21.96], [2.179, 2.462, 16.259], [5.577, 3.063, 22.157], [3.048, 6.563, 21.959], [5.906, 8.316, 23.968], [0.49, 1.483, 16.569], [0.324, 10.062, 22.156], [3.986, 6.328, 18.368], [4.465, 1.313, 22.44], [7.051, 10.063, 23.547], [5.576, 6.565, 22.154], [1.186, 6.961, 17.238], [4.587, 10.1, 18.677], [7.064, 1.098, 19.269], [4.716, 10.028, 16.015], [1.705, 4.44, 16.331], [4.465, 8.444, 16.708], [6.278, 0.05, 16.665], [6.274, 6.26, 19.342], [8.471, 1.107, 16.203], [1.718, 2.56, 14.366], [4.839, 3.812, 14.934], [4.666, 9.65, 14.279], [3.223, 9.387, 13.317], [3.039, 5.88, 14.277], [2.364, 7.936, 12.753], [5.229, 4.875, 18.675], [6.273, 4.063, 15.897], [10.184, 5.258, 14.704], [6.529, 2.545, 16.697], [0.082, 4.759, 17.957], [4.174, 4.767, 13.622], [0.384, 9.57, 14.16], [2.08, 1.308, 12.103]]}, "structure_after_r2SCAN": {"cell_angstrom": [10.5, 10.5, 29.0], "elements": "Si O Si O Si O Si Si O O O Si O Si O O O Si O O O O Si O Si O O O O Si O O O O O O Si Si Si Si Si O O O O O Si O O O O O O O O O Si O O O Si Si O O O Si O Si O O Si Si O O Hf Hf O O Hf O Hf O O O O Hf Hf O Hf O Hf O O Hf O O O O O Hf O Hf O O O O Hf O O O O Hf O O Hf O O Hf Hf O O Hf O Hf Hf O Hf O O O Hf O O O Hf O O O O O O Hf Hf O O O O Ge O O O O Pr O O O Ge O O Ge Ge O O Pr Ge Ge O", "tags": "01010000111111011111110110011001001011101000011110000010000101001101001012122112212112211222111221112121111122121111221112221212122122122212122211111111111111111111111", "positions_angstrom": [[3.743, 9.258, 7.126], [4.794, 4.212, 10.394], [0.996, 9.025, 6.284], [4.073, 1.581, 10.556], [5.669, 6.847, 7.292], [3.729, 0.395, 7.339], [1.188, 6.043, 5.965], [9.689, 3.949, 5.733], [8.355, 8.946, 12.587], [3.711, 9.849, 11.769], [8.927, 3.773, 12.75], [8.732, 1.193, 9.228], [1.282, 8.061, 10.25], [1.444, 4.381, 10.688], [6.398, 7.084, 8.717], [8.205, 6.286, 13.254], [3.428, 3.403, 12.662], [8.761, 4.894, 13.925], [0.134, 4.637, 9.81], [8.975, 10.425, 10.272], [5.497, 5.254, 12.656], [0.952, 3.575, 11.998], [3.985, 4.706, 6.086], [8.487, 1.154, 12.522], [1.989, 2.668, 12.84], [5.349, 4.508, 5.16], [6.988, 3.467, 6.994], [8.788, 2.467, 10.271], [9.17, 2.494, 18.218], [10.188, 5.199, 8.399], [9.614, 4.097, 7.361], [0.112, 9.932, 12.457], [8.946, 6.193, 8.684], [3.477, 3.138, 6.325], [2.04, 5.79, 11.22], [4.702, 2.614, 8.406], [6.049, 4.428, 11.347], [8.754, 7.406, 12.204], [3.987, 2.988, 9.786], [4.295, 1.884, 7.022], [8.262, 2.617, 11.82], [2.595, 9.152, 5.976], [4.532, 5.652, 7.336], [8.241, 4.316, 5.028], [0.747, 9.041, 7.895], [2.449, 3.514, 9.748], [1.391, 7.227, 11.61], [8.081, 7.428, 10.746], [10.354, 7.068, 12.124], [8.18, 1.117, 5.99], [0.695, 7.567, 5.618], [9.844, 1.242, 7.999], [0.072, 10.287, 5.796], [0.232, 5.026, 5.147], [2.002, 0.034, 9.789], [2.716, 5.594, 5.561], [6.854, 4.629, 5.843], [5.634, 1.477, 6.209], [7.288, 1.22, 8.401], [6.68, 2.999, 11.807], [9.772, 1.103, 6.348], [9.096, 10.25, 11.923], [5.046, 8.304, 6.789], [3.22, 8.6, 8.519], [7.159, 5.135, 10.418], [7.626, 6.442, 9.58], [6.85, 6.189, 6.352], [1.788, 9.067, 9.134], [0.929, 5.877, 7.576], [10.278, 2.436, 5.549], [2.943, 0.544, 11.004], [7.044, 1.832, 6.904], [3.742, 0.878, 16.6], [2.914, 2.836, 21.995], [5.276, 1.359, 18.189], [1.665, 6.328, 23.582], [5.768, 4.582, 24.005], [4.027, 3.133, 18.189], [2.82, 9.863, 19.853], [0.518, 4.578, 24.008], [1.665, 2.83, 23.581], [4.141, 1.274, 20.23], [8.163, 2.829, 21.996], [9.448, 10.077, 14.962], [1.625, 1.031, 20.22], [9.577, 8.078, 22.477], [6.915, 2.83, 23.582], [1.991, 10.075, 14.405], [2.761, 2.847, 19.873], [0.521, 8.078, 24.002], [4.327, 8.082, 22.477], [5.442, 9.832, 22.192], [4.086, 4.538, 20.371], [2.655, 6.236, 19.947], [8.907, 4.575, 20.183], [0.52, 1.08, 24.004], [8.162, 6.333, 21.995], [9.362, 1.046, 20.367], [0.542, 7.832, 14.816], [5.106, 7.847, 18.547], [2.961, 4.584, 23.954], [8.04, 6.484, 19.843], [0.191, 6.326, 22.192], [1.494, 2.589, 18.329], [6.954, 8.344, 19.286], [1.505, 7.887, 19.896], [8.117, 9.832, 19.861], [5.939, 5.083, 17.116], [0.193, 2.83, 22.191], [2.912, 9.829, 21.994], [9.321, 9.862, 18.218], [9.578, 4.578, 22.478], [1.487, 4.652, 19.863], [6.264, 3.301, 19.25], [0.275, 0.994, 18.656], [7.714, 4.256, 15.027], [8.212, 1.084, 23.953], [1.664, 9.828, 23.579], [1.319, 6.066, 15.322], [1.435, 9.809, 18.324], [4.042, 7.995, 20.333], [9.578, 1.081, 22.478], [5.77, 1.08, 24.007], [6.914, 6.331, 23.58], [8.023, 2.708, 19.84], [2.962, 8.08, 23.952], [0.18, 8.107, 18.415], [2.962, 1.082, 23.947], [9.351, 8.138, 20.345], [8.209, 4.581, 23.95], [4.327, 4.582, 22.478], [9.21, 6.586, 18.282], [8.213, 8.081, 23.954], [8.162, 9.832, 21.996], [2.069, 2.269, 16.259], [5.441, 2.831, 22.193], [2.912, 6.331, 21.995], [5.77, 8.083, 24.004], [0.398, 1.272, 16.6], [0.189, 9.829, 22.192], [3.896, 6.109, 18.394], [4.33, 1.08, 22.476], [6.916, 9.831, 23.583], [5.441, 6.332, 22.19], [1.104, 6.734, 17.316], [4.467, 9.868, 18.731], [6.987, 0.871, 19.267], [4.614, 9.84, 16.054], [1.614, 4.249, 16.367], [4.383, 8.244, 16.732], [6.164, -0.145, 16.752], [6.169, 6.025, 19.412], [8.364, 0.826, 16.341], [1.657, 2.458, 14.371], [4.815, 3.67, 14.931], [4.596, 9.514, 14.322], [3.159, 9.313, 13.33], [2.998, 5.738, 14.308], [2.35, 7.853, 12.754], [5.142, 4.655, 18.699], [6.239, 3.892, 15.904], [10.132, 5.151, 14.742], [6.475, 2.355, 16.692], [0.011, 4.544, 17.999], [4.157, 4.655, 13.631], [0.331, 9.449, 14.188], [2.01, 1.26, 12.088]]}, "notes_on_the_results": {"known_limit": "Where our DFT code holds a lanthanide's 4f shell in the core, it uses pslibrary's PAW files with an added f projector. That projector was set by agreement with VASP, so a repeat in VASP isn't wholly independent. "}, "run_times": ["melt and quench of 2 cells with the learned potential PET-MAD, 64 runs (167 atoms): 2,354 to 7,652 s each on 4 vCPUs (AMD EPYC, Intel Xeon).", "r²SCAN relaxation in our DFT code, 128 runs (167 atoms): 115 to 1,089 s each on 16 vCPUs (AMD EPYC, Intel Xeon).", "HSE06 single point in our DFT code, 4 runs (167 atoms): 449 to 905 s each on 16 vCPUs (AMD EPYC, Intel Xeon)."]}